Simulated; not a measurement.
{"formula": "AgAu8Ga6", "space_group": "R-3", "property": "relaxed structure and formation energy", "method": {"name": "r²SCAN", "program": "our DFT code", "known_error": "On alloys and other crystals with few anions or none in our tests, it missed measured formation enthalpies by 0.05 eV per atom and volumes by 1.5% on average. Its competing phases and elements may have used any of our builds. Put on one zero, their energies agreed within 0.13 meV per atom in nine of ten, but about one magnetic run in fifty ended in another state."}, "notes": ["DFT took every step of the relaxation. No distortion of lower symmetry was looked for, except any that an order of spins or orbitals brings, so the crystal may be unstable against one.", "The values with spin–orbit coupling rest on a further run, with no atom moved. All the others leave it out. In our tests on six compounds, our DFT code and VASP differed by 0.01 eV per atom on average in the coupling's effect on the formation energy.", "The hull is built from a list of measured and predicted phases of these elements, in the same method. Most of those were relaxed by a learned potential and then loosely by DFT, which in a few left the potential's cell as it was.", "In our tests the cohesive energies of 22 transition metals missed by 0.4 eV per atom on average, and a compound carries its elements' errors in proportion.", "The states at the Fermi level are averaged over about 0.1 eV.", "A label such as Au1 counts that element's sites, in the structure's order.", "The formation energy is relative to fcc Ag, fcc Au and α-Ga.", "Our list of phases has no other structure of this formula, so none was compared."], "caution": "Some of these results are doubtful; see the notes after them.", "structure": {"cell": {"a": 7.626, "c": 16.738}, "sites": [["Ag", "3a", 0, 0, 0], ["Au", "6c", 0, 0, 0.3478], ["Au", "18f", 0.0127, 0.3543, 0.4079], ["Ga", "18f", 0.0042, 0.3501, 0.2287]], "relaxed_in": "r²SCAN", "before_relaxation": {"source": "a calculated one from the Alexandria database", "space_group": "R-3", "cell": {"a": 7.838, "c": 16.501}, "sites": [["Ag", "3a", 0, 0, 0], ["Au", "6c", 0, 0, 0.3412], ["Au", "18f", 0.005, 0.3439, 0.4074], ["Ga", "18f", 0.0035, 0.342, 0.2327]]}}, "values": {"formation_energy_eV_per_atom": -0.146, "energy_above_hull_meV_per_atom": 43, "cohesive_energy_eV_per_atom": 3.3, "band_gap_eV": 0.0, "states_at_fermi_level_per_eV_per_atom": 0.27, "unenhanced_sommerfeld_coefficient_mJ_per_K2_per_mol_of_atoms": 0.63, "density_g_per_cm3": 12.42, "volume_Å3_per_atom": 18.73, "magnetic_order": "none", "formation_energy_with_spin_orbit_eV_per_atom": -0.158, "band_gap_with_spin_orbit_eV": 0.0, "states_at_fermi_level_with_spin_orbit_per_eV_per_atom": 0.28, "dimensions_of_bonding": 3, "is_polar": false, "nearest_neighbours_Å": {"Au–Ga": 2.57, "Au–Au": 2.84, "Ag–Au": 2.85}, "neighbours": {"Ag": "6 Au at 2.85 Å and 6 Ga at 3.06 Å", "Au1": "6 Au at 2.84 Å and 6 Ga (3 at 2.89 and 3 at 3.32 Å)", "Au2": "5 Ga (4 at 2.57 to 2.62 and 1 at 3.00 Å), 2 Au at 2.84 Å and 1 Ag at 2.85 Å", "Ga": "7 Au at 2.57 to 3.32 Å, 1 Ag at 3.06 Å and 2 Ga at 3.22 Å"}, "lowest_mixture_of_other_formulas": [{"formula": "AuGa", "space_group": "Pnma", "share_of_atoms": 0.533, "formation_energy_eV_per_atom": -0.219, "structure_is_from": "the Materials Project"}, {"formula": "Au3Ga2", "space_group": "Pnma", "share_of_atoms": 0.333, "formation_energy_eV_per_atom": -0.187, "structure_is_from": "Alexandria"}, {"formula": "AgAu", "space_group": "P4/mmm", "share_of_atoms": 0.133, "formation_energy_eV_per_atom": -0.079, "structure_is_by_analogy": true}], "energy_above_that_mixture_meV_per_atom": 43}, "notes_on_the_results": {"notes": ["Started from a learned potential's guess instead, DFT relaxes the crystal into another form, which isn't clearly lower.", "No lower state came from starting with parallel spins."]}, "run_times": {"relaxation_and_ground_state": ["The learned potential PET-MAD, first guess at the structure, which DFT may not use (15 atoms): 10 s on 4 vCPUs (AMD EPYC).", "Our DFT code, r²SCAN single point, 4 runs (15 atoms): from 24 s (5×5×5 k-mesh, light settings) to 28 s (50 k-points, spin-polarised) on 4 vCPUs (Intel Xeon), summing to 1.7 min.", "Our DFT code, r²SCAN single point, 6 runs (15 atoms): from 5 s (5×5×5 k-mesh, spin-polarised, light settings) to 17 s (324 k-points) on 16 vCPUs, summing to 61 s.", "Our DFT code, r²SCAN relaxation, 3 runs (15 atoms): from 6 s (4×4×4 k-mesh, 6 steps) to 20 s (162 k-points, 5 steps) on 16 vCPUs, summing to 39 s.", "Our DFT code, r²SCAN single point with band energies (15 atoms, 162 k-points, bands at 134 k-points): 36 s on 16 vCPUs (Intel Xeon).", "Our DFT code, r²SCAN single point with density of states (15 atoms, 4×4×4 k-mesh, 8×8×8 k-mesh for the density of states): 15 s on 16 vCPUs (Intel Xeon).", "Our DFT code, r²SCAN+SOC single point with density of states (15 atoms, 4×4×4 k-mesh, 8×8×8 k-mesh for the density of states): 23 s on 16 vCPUs (AMD EPYC).", "Together these used 54 vCPU-minutes."]}}